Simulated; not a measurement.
{"formula": "Sc3In3HfSe8", "space_group": "R-3m", "property": "infrared spectrum", "method": {"name": "r²SCAN+rVV10, from the harmonic vibrations at Γ and the Born charges, with the response to a field in r²SCAN", "program": "dft", "known_error": "In our tests of r²SCAN on 200 measured infrared and Raman lines of 41 crystals, half of the frequencies were within 1.6% and nine in ten within 7%, soft ones worst, but no intensity was compared with a measurement."}, "notes": ["By symmetry, the optical modes are 3A1g + 4Eg, seen in Raman spectra alone; 7A2u + 10Eu, seen in infrared spectra alone; and 3A1u + A2g, seen in neither.", "Only a few kinds of bond are examined in naming a mode's motion, so it may also stretch others.", "The lines are at their harmonic, transverse frequencies. Stability away from Γ wasn't calculated. Intensities are areas, averaged over directions and for a mole of the formula as it's written. A relative one has the largest as 100, and is null where symmetry forbids the line. Brackets give the direction of the field that is absorbed. Only the main shares of the kinetic energy are given."], "caution": "Some of these results are doubtful; see the notes after them.", "structure": {"cell": {"a": 7.708, "c": 22.849}, "sites": [["Sc", "9d", 0.5, 0, 0.5], ["In", "9e", 0.5, 0, 0], ["Hf", "3b", 0, 0, 0.5], ["Se", "6c", 0, 0, 0.2334], ["Se", "18h", 0.165, 0.835, 0.5673]], "relaxed_in": "r²SCAN+rVV10", "starting_structure": "a calculated one from the Alexandria database"}, "values": {"infrared_active_lines": 17, "strongest_line_cm-1": null}, "ground_state": {"method": "r²SCAN+rVV10", "program": "dft", "energy_above_hull_meV_per_atom": 27, "magnetic_order": "none"}, "notes_on_the_results": {"notes": ["In r²SCAN+rVV10 the gap is only 0.07 eV, under our limit of 0.1 eV, below which the response to a field may not be converged. So the spectrum's numbers are only as calculated, and none but the number of lines counts as a value.", "The Born charges, as means over directions and each element's atoms, are 3.89 for Sc, 2.65 for In, 4.43 for Hf and −3.01 for Se. A line's dipole needn't follow from the mean Born charges, since their principal values run from 2.10 to 5.42 for Sc, from 1.56 to 4.33 for In and from 3.06 to 5.12 for Hf.", "The highest longitudinal wave lies at 287 cm⁻¹.", "Spin–orbit coupling closes the gap in r²SCAN+rVV10, so these values, which leave it out, may be far off.", "The remaining notes are on the crystal's structure and ground state.", "In r²SCAN+rVV10, a gap as narrow as this crystal's is often half the real one, or less."]}, "run_times": {"this_property": ["r²SCAN+rVV10 finite-difference Γ-point phonons with their ground state (15 atoms, 100 k-points): 4.0 min on 16 vCPUs (Intel Xeon).", "r²SCAN DFPT permittivity and Born charges with their ground state (15 atoms, 100 k-points, further k-points of its own for the field's response): 3.2 min on 16 vCPUs (Intel Xeon).", "Together these used 1.9 vCPU-hours."]}}